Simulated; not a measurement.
{"series": "Ions by the loss of L from SnF4L (L neutral), in the gas", "what_changes": "the ligand L", "about": "These values are gathered from the members' own records, and the series may have further members that aren't given here. A pair of members is compared in the methods that have both. The methods disagree on it if two put it in opposite orders, each by more than any stated margin, and it's otherwise too close to tell if one is within that margin. Signs are counted likewise. A percentage is null where the mean size is within the margin. Agreement between methods doesn't show that they're right.", "quantities": [{"quantity": "the threshold at 0 K of dissociative ionisation, in eV", "methods_and_checks": ["A threshold is the least energy that an electron has to bring for the parts at rest, with no barrier or resonance calculated, and a negative one means that the step gives out energy. Single points in PySCF, in a triple-zeta basis with diffuse functions (quadruple zeta for CCSD(T)), on ωB97X-D3(BJ) structures, with a shared spin–orbit shift and, unless the value is vertical, zero-point energy. A member may never have been made. Each ion has the lowest form that any start reached. Other isomers weren't searched for, and may lie lower. The check that follows covers only the members that are marked as within it. On 16 measured thresholds of dissociative ionisation (of halomethanes, three hydrides and three carbonyls), ωB97M-V is off by a mean of 0.25 eV (2.1%), which passes the limit of 3% that was set beforehand, as do its trends."], "members": [{"member": "e⁻ + SnF4(C2H4) → SnF4⁺ + C2H4 + 2 e⁻ (L = C2H4, ethylene)", "ωB97M-V": 14.39, "PBE0-D3(BJ)": 14.2, "r²SCAN-D4": 14.04, "B2GP-PLYP-D3(BJ)": 14.59, "CCSD(T)": 14.66}, {"member": "e⁻ + SnF4(CO) → SnF4⁺ + CO + 2 e⁻ (L = CO, carbonyl)", "ωB97M-V": 14.27, "PBE0-D3(BJ)": 14.1, "r²SCAN-D4": 13.91, "B2GP-PLYP-D3(BJ)": 14.5, "CCSD(T)": 14.59}, {"member": "e⁻ + SnF4(PH3) → SnF4⁺ + PH3 + 2 e⁻ (L = PH3, phosphine)", "ωB97M-V": 14.55, "PBE0-D3(BJ)": 14.45, "r²SCAN-D4": 14.25, "B2GP-PLYP-D3(BJ)": 14.86, "CCSD(T)": 14.87}, {"member": "e⁻ + SnF4(PMe3) → SnF4⁺ + PMe3 + 2 e⁻ (L = PMe3, trimethylphosphine)", "ωB97M-V": 15.41, "PBE0-D3(BJ)": 15.34, "r²SCAN-D4": 15.15, "B2GP-PLYP-D3(BJ)": 15.74}, {"member": "e⁻ + SnF4(AsH3) → SnF4⁺ + AsH3 + 2 e⁻ (L = AsH3, arsine)", "ωB97M-V": 14.44, "PBE0-D3(BJ)": 14.31, "r²SCAN-D4": 14.11, "B2GP-PLYP-D3(BJ)": 14.75, "CCSD(T)": 14.74}, {"member": "e⁻ + SnF4(NH3) → SnF4⁺ + NH3 + 2 e⁻ (L = NH3, ammine)", "ωB97M-V": 15.2, "PBE0-D3(BJ)": 15.02, "r²SCAN-D4": 14.85, "B2GP-PLYP-D3(BJ)": 15.42, "CCSD(T)": 15.52}, {"member": "e⁻ + SnF4(NHMe2) → SnF4⁺ + HNMe2 + 2 e⁻ (L = NHMe2, dimethylamine)", "ωB97M-V": 15.47, "PBE0-D3(BJ)": 15.25, "r²SCAN-D4": 15.12, "B2GP-PLYP-D3(BJ)": 15.73}, {"member": "e⁻ + SnF4(NMe3) → SnF4⁺ + NMe3 + 2 e⁻ (L = NMe3, trimethylamine)", "ωB97M-V": 15.51, "PBE0-D3(BJ)": 15.25, "r²SCAN-D4": 15.14, "B2GP-PLYP-D3(BJ)": 15.78}, {"member": "e⁻ + SnF4(py) → SnF4⁺ + pyridine + 2 e⁻ (L = py, pyridine)", "ωB97M-V": 15.32, "PBE0-D3(BJ)": 15.12, "r²SCAN-D4": 14.98, "B2GP-PLYP-D3(BJ)": 15.59}, {"member": "e⁻ + SnF4(NCMe) → SnF4⁺ + MeCN + 2 e⁻ (L = NCMe, acetonitrile)", "ωB97M-V": 14.79, "PBE0-D3(BJ)": 14.6, "r²SCAN-D4": 14.43, "B2GP-PLYP-D3(BJ)": 15.03}, {"member": "e⁻ + SnF4(OH2) → SnF4⁺ + H2O + 2 e⁻ (L = OH2, aqua)", "ωB97M-V": 14.74, "PBE0-D3(BJ)": 14.52, "r²SCAN-D4": 14.38, "B2GP-PLYP-D3(BJ)": 14.93, "CCSD(T)": 15.05}, {"member": "e⁻ + SnF4(OMe2) → SnF4⁺ + Me2O + 2 e⁻ (L = OMe2, dimethyl ether)", "ωB97M-V": 14.94, "PBE0-D3(BJ)": 14.67, "r²SCAN-D4": 14.56, "B2GP-PLYP-D3(BJ)": 15.18}, {"member": "e⁻ + SnF4(thf) → SnF4⁺ + THF + 2 e⁻ (L = thf, tetrahydrofuran)", "ωB97M-V": 15.1, "PBE0-D3(BJ)": 14.82, "r²SCAN-D4": 14.72, "B2GP-PLYP-D3(BJ)": 15.34}, {"member": "e⁻ + SnF4(SMe2) → SnF4⁺ + Me2S + 2 e⁻ (L = SMe2, dimethyl sulfide)", "ωB97M-V": 15.01, "PBE0-D3(BJ)": 14.86, "r²SCAN-D4": 14.72, "B2GP-PLYP-D3(BJ)": 15.27}], "agreement": {"margin": 0.05, "all methods": {"on_each_member's_sign": {"agree": 14, "disagree": 0}, "on_each_pair's_order": {"agree": 85, "disagree": 2, "too_close_to_tell": 4}}, "PBE0-D3(BJ) against ωB97M-V": {"on_each_member's_sign": {"agree": 14, "disagree": 0}, "on_each_pair's_order": {"agree": 85, "disagree": 2, "too_close_to_tell": 4}, "mean_difference": -0.188, "mean_absolute_difference_as_percent_of_the_mean_size": 1.3, "mean_absolute_difference_in_changes_between_members_as_percent_of_their_mean_size": 14.5}, "r²SCAN-D4 against ωB97M-V": {"on_each_member's_sign": {"agree": 14, "disagree": 0}, "on_each_pair's_order": {"agree": 85, "disagree": 0, "too_close_to_tell": 6}, "mean_difference": -0.341, "mean_absolute_difference_as_percent_of_the_mean_size": 2.3, "mean_absolute_difference_in_changes_between_members_as_percent_of_their_mean_size": 7.7}, "B2GP-PLYP-D3(BJ) against ωB97M-V": {"on_each_member's_sign": {"agree": 14, "disagree": 0}, "on_each_pair's_order": {"agree": 86, "disagree": 0, "too_close_to_tell": 5}, "mean_difference": 0.255, "mean_absolute_difference_as_percent_of_the_mean_size": 1.7, "mean_absolute_difference_in_changes_between_members_as_percent_of_their_mean_size": 9.6}, "CCSD(T) against ωB97M-V": {"on_each_member's_sign": {"agree": 6, "disagree": 0}, "on_each_pair's_order": {"agree": 14, "disagree": 0, "too_close_to_tell": 1}, "mean_difference": 0.307, "mean_absolute_difference_as_percent_of_the_mean_size": 2.1, "mean_absolute_difference_in_changes_between_members_as_percent_of_their_mean_size": 5.5}}}, {"quantity": "the threshold at 0 K of dissociative attachment, with the electron on what remains, in eV", "methods_and_checks": ["A threshold is the least energy that an electron has to bring for the parts at rest, with no barrier or resonance calculated, and a negative one means that the step gives out energy. Single points in PySCF, in a triple-zeta basis with diffuse functions (quadruple zeta for CCSD(T)), on ωB97X-D3(BJ) structures, with a shared spin–orbit shift and, unless the value is vertical, zero-point energy. A member may never have been made. Each ion has the lowest form that any start reached. Other isomers weren't searched for, and may lie lower. Thresholds of attachment aren't checked against measurements."], "members": [{"member": "e⁻ + SnF4(C2H4) → SnF4⁻ + C2H4 (L = C2H4, ethylene)", "ωB97M-V": -2.11, "PBE0-D3(BJ)": -2.13, "r²SCAN-D4": -2.13, "B2GP-PLYP-D3(BJ)": -2.11, "CCSD(T)": -2.03}, {"member": "e⁻ + SnF4(CO) → SnF4⁻ + CO (L = CO, carbonyl)", "ωB97M-V": -2.23, "PBE0-D3(BJ)": -2.23, "r²SCAN-D4": -2.26, "B2GP-PLYP-D3(BJ)": -2.2, "CCSD(T)": -2.1}, {"member": "e⁻ + SnF4(PH3) → SnF4⁻ + PH3 (L = PH3, phosphine)", "ωB97M-V": -1.95, "PBE0-D3(BJ)": -1.88, "r²SCAN-D4": -1.92, "B2GP-PLYP-D3(BJ)": -1.84, "CCSD(T)": -1.82}, {"member": "e⁻ + SnF4(PMe3) → SnF4⁻ + PMe3 (L = PMe3, trimethylphosphine)", "ωB97M-V": -1.09, "PBE0-D3(BJ)": -0.99, "r²SCAN-D4": -1.03, "B2GP-PLYP-D3(BJ)": -0.96}, {"member": "e⁻ + SnF4(AsH3) → SnF4⁻ + AsH3 (L = AsH3, arsine)", "ωB97M-V": -2.06, "PBE0-D3(BJ)": -2.01, "r²SCAN-D4": -2.07, "B2GP-PLYP-D3(BJ)": -1.95, "CCSD(T)": -1.95}, {"member": "e⁻ + SnF4(NH3) → SnF4⁻ + NH3 (L = NH3, ammine)", "ωB97M-V": -1.3, "PBE0-D3(BJ)": -1.31, "r²SCAN-D4": -1.32, "B2GP-PLYP-D3(BJ)": -1.28, "CCSD(T)": -1.16}, {"member": "e⁻ + SnF4(NHMe2) → SnF4⁻ + HNMe2 (L = NHMe2, dimethylamine)", "ωB97M-V": -1.03, "PBE0-D3(BJ)": -1.08, "r²SCAN-D4": -1.05, "B2GP-PLYP-D3(BJ)": -0.97}, {"member": "e⁻ + SnF4(NMe3) → SnF4⁻ + NMe3 (L = NMe3, trimethylamine)", "ωB97M-V": -1.0, "PBE0-D3(BJ)": -1.08, "r²SCAN-D4": -1.04, "B2GP-PLYP-D3(BJ)": -0.92}, {"member": "e⁻ + SnF4(py) → SnF4⁻ + pyridine (L = py, pyridine)", "ωB97M-V": -1.18, "PBE0-D3(BJ)": -1.21, "r²SCAN-D4": -1.19, "B2GP-PLYP-D3(BJ)": -1.11}, {"member": "e⁻ + SnF4(NCMe) → SnF4⁻ + MeCN (L = NCMe, acetonitrile)", "ωB97M-V": -1.71, "PBE0-D3(BJ)": -1.73, "r²SCAN-D4": -1.74, "B2GP-PLYP-D3(BJ)": -1.67}, {"member": "e⁻ + SnF4(OH2) → SnF4⁻ + H2O (L = OH2, aqua)", "ωB97M-V": -1.76, "PBE0-D3(BJ)": -1.81, "r²SCAN-D4": -1.79, "B2GP-PLYP-D3(BJ)": -1.77, "CCSD(T)": -1.64}, {"member": "e⁻ + SnF4(OMe2) → SnF4⁻ + Me2O (L = OMe2, dimethyl ether)", "ωB97M-V": -1.56, "PBE0-D3(BJ)": -1.66, "r²SCAN-D4": -1.61, "B2GP-PLYP-D3(BJ)": -1.52}, {"member": "e⁻ + SnF4(thf) → SnF4⁻ + THF (L = thf, tetrahydrofuran)", "ωB97M-V": -1.4, "PBE0-D3(BJ)": -1.51, "r²SCAN-D4": -1.45, "B2GP-PLYP-D3(BJ)": -1.36}, {"member": "e⁻ + SnF4(SMe2) → SnF4⁻ + Me2S (L = SMe2, dimethyl sulfide)", "ωB97M-V": -1.49, "PBE0-D3(BJ)": -1.46, "r²SCAN-D4": -1.45, "B2GP-PLYP-D3(BJ)": -1.43}], "agreement": {"margin": 0.05, "all methods": {"on_each_member's_sign": {"agree": 14, "disagree": 0}, "on_each_pair's_order": {"agree": 85, "disagree": 2, "too_close_to_tell": 4}}, "PBE0-D3(BJ) against ωB97M-V": {"on_each_member's_sign": {"agree": 14, "disagree": 0}, "on_each_pair's_order": {"agree": 85, "disagree": 2, "too_close_to_tell": 4}, "mean_difference": -0.0157, "mean_absolute_difference_as_percent_of_the_mean_size": 3.3, "mean_absolute_difference_in_changes_between_members_as_percent_of_their_mean_size": 14.7}, "r²SCAN-D4 against ωB97M-V": {"on_each_member's_sign": {"agree": 14, "disagree": 0}, "on_each_pair's_order": {"agree": 85, "disagree": 0, "too_close_to_tell": 6}, "mean_difference": -0.0129, "mean_absolute_difference_as_percent_of_the_mean_size": 2.0, "mean_absolute_difference_in_changes_between_members_as_percent_of_their_mean_size": 7.3}, "B2GP-PLYP-D3(BJ) against ωB97M-V": {"on_each_member's_sign": {"agree": 14, "disagree": 0}, "on_each_pair's_order": {"agree": 86, "disagree": 0, "too_close_to_tell": 5}, "mean_difference": 0.0557, "mean_absolute_difference_as_percent_of_the_mean_size": 3.7, "mean_absolute_difference_in_changes_between_members_as_percent_of_their_mean_size": 9.8}, "CCSD(T) against ωB97M-V": {"on_each_member's_sign": {"agree": 6, "disagree": 0}, "on_each_pair's_order": {"agree": 14, "disagree": 0, "too_close_to_tell": 1}, "mean_difference": 0.118, "mean_absolute_difference_as_percent_of_the_mean_size": 6.2, "mean_absolute_difference_in_changes_between_members_as_percent_of_their_mean_size": 6.4}}}]}